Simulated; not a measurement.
{"formula": "Li2CdPuCl8", "space_group": "P2/m", "property": "relaxed structure and formation energy", "method": {"name": "r²SCAN+U (U = 1 eV on Pu)", "program": "dft", "known_error": "On 18 oxides and halides of Np and Pu in our tests, each left out of the fit of its elements' energies, it missed measured formation enthalpies by 0.04 eV per atom on average, but, partly against estimated enthalpies, it put some halides 0.05 to 0.27 too low."}, "notes": ["A learned potential took the relaxation's first steps, and DFT finished it. No distortion of lower symmetry was looked for, except any that an order of spins or orbitals brings, so the crystal may be unstable against one.", "The values with spin–orbit coupling rest on a further run, with no atom moved and the spins started along c. All the others leave it out.", "The hull is built from a list of measured and predicted phases of these elements, in the same method. Most of those were relaxed by a learned potential and then loosely by DFT, which in a few left the potential's cell as it was.", "The energies of the metals with a U, and of O₂, F₂ and Cl₂, each have a shift that is fitted to measured formation enthalpies.", "The density takes Pu's mass number as 244.", "A label such as Cl1 counts that element's sites, in the structure's order.", "The formation energy is relative to bcc Li, hcp Cd, Pu's fitted energy and Cl₂'s fitted energy.", "Our list of phases has no other structure of this formula, so none was compared.", "The moments on plutonium are the spins alone, without the orbital moment, which opposes the spin and is usually as large or larger. The real moments on plutonium, and their order, may be quite different, or they may vanish.", "Plutonium has no stable isotope, so this crystal is radioactive.", "The formation energy isn't corrected for spin–orbit coupling.", "In our tests on NpO₂ and PuO₂, the gap in r²SCAN+U was 0.9 to 1.4 eV too narrow (against the measured gaps in McCleskey et al., J. Appl. Phys. 113, 013515, 2013).", "r²SCAN+U can choose the wrong magnetic order, or give one to a crystal that really has none."], "caution": "Some of these results are doubtful; see the notes after them.", "values": {"formation_energy_eV_per_atom": -1.84, "energy_above_hull_meV_per_atom": 32, "band_gap_eV": 1.3, "gap_is_direct": true, "least_direct_gap_eV": 1.3, "density_g_per_cm3": 3.65, "volume_Å3_per_atom": 24.81, "magnetic_order": "ferromagnetic", "kind_of_order_is_decided_in_this_method": false, "net_moment_μB_per_formula_unit": 4.0, "band_gap_with_spin_orbit_eV": 1.42, "dimensions_of_bonding": 3, "is_polar": false, "nearest_neighbours_Å": {"Li–Cl": 2.45, "Cd–Cl": 2.52, "Pu–Cl": 2.58}, "neighbours": {"Li": "6 Cl (2 at 2.45, 2 at 2.72 and 2 at 2.73 Å) [LiCl₆ octahedron, uneven bonds, angles 73 to 100°]", "Cd": "6 Cl (2 at 2.52 and 4 at 2.72 Å) [CdCl₆ octahedron, angles 83 to 97°]", "Pu": "6 Cl (2 at 2.58 and 4 at 2.63 Å) [PuCl₆ octahedron, angles 86 to 94°]", "Cl1": "2 Li at 2.45 Å and 1 Cd at 2.52 Å", "Cl2": "1 Pu at 2.58 Å and 2 Li at 2.73 Å", "Cl3": "1 Pu at 2.63 Å, 1 Cd at 2.72 Å and 1 Li at 2.72 Å"}, "shortest_distances_of_other_pairs_Å": {"Li–Li": 3.55, "Cd–Pu": 3.97}, "lowest_mixture_of_other_formulas": [{"formula": "Li2PuCl6", "space_group": "P4_2/mnm", "share_of_atoms": 0.75, "formation_energy_eV_per_atom": -2.042, "structure_is_from": "Alexandria"}, {"formula": "CdCl2", "space_group": "R-3m", "share_of_atoms": 0.25, "formation_energy_eV_per_atom": -1.362, "structure_is_from": "the Materials Project"}], "energy_above_that_mixture_meV_per_atom": 32}, "structure": {"cell": {"a": 6.033, "b": 7.934, "c": 6.235, "beta": 93.94}, "sites": [["Li", "2i", 0, 0.2235, 0], ["Cd", "1g", 0.5, 0, 0.5], ["Pu", "1h", 0.5, 0.5, 0.5], ["Cl", "2m", 0.2207, 0, 0.1807], ["Cl", "2n", 0.217, 0.5, 0.1708], ["Cl", "4o", 0.2761, 0.2577, 0.6749]], "relaxed_in": "r²SCAN+U (U = 1 eV on Pu)", "before_relaxation": {"source": "a calculated one from the Alexandria database", "space_group": "P2/m", "cell": {"a": 6.234, "b": 7.893, "c": 6.361, "beta": 96.27}, "sites": [["Li", "2i", 0, 0.2293, 0], ["Cd", "1g", 0.5, 0, 0.5], ["Pu", "1h", 0.5, 0.5, 0.5], ["Cl", "2m", 0.2101, 0, 0.187], ["Cl", "2n", 0.2065, 0.5, 0.1791], ["Cl", "4o", 0.2904, 0.2627, 0.6801]]}}, "notes_on_the_results": {"notes": ["Another state ties with parallel spins, which are shown by convention.", "The lowest orders that were compared lie within 1 meV per magnetic atom of each other, so in this method the crystal would order only below about 10 K, if at all, unless other pairs of spins couple more strongly.", "Through its 6 Cl, Li shares edges with 2 Li, and corners with 4 Cd and 4 Pu. Through its 6 Cl, Cd shares edges with 2 Pu, and corners with 8 Li. Through its 6 Cl, Pu shares edges with 2 Cd, and corners with 8 Li.", "The magnetic order is undecided, since the lowest states are too close to rank with confidence.", "The gap depends on the order: in r²SCAN+U and on the same k-points, another state, with opposed spins and no net moment, has a gap that is 0.06 eV wider.", "An order of the f orbitals strains the crystal by up to 0.5% and shifts atoms by up to 0.07 Å, which is averaged out in the structure that is given.", "Occupations of the f shells' natural orbitals, out of 1 for each spin, with U = 1 eV on Pu: Pu, majority 0.99 × 4, 0.21, 0.17, 0.07 and minority 0.13, 0.11, 0.09, 0.04, 0.03 × 2, 0.00. These 5f orbitals are found without spin–orbit coupling, which would mix them, so the real states are combinations of them.", "The electrons with a U may settle in several states, and this is the lowest that a search found in this cell. The orbitals with a U have less symmetry than the starting structure, and the atoms were free to follow.", "The band gap is direct, at a point near k = (0.24, 0.49, 0.26). Both edges of the gap belong to the majority spin. The conduction bands are as low at the zone-boundary point k = (0.5, 0.5, 0), to within 0.01 eV. Here k is in the reciprocal axes of the conventional cell."]}, "run_times": {"relaxation_and_ground_state": ["The learned potential PET-OMat, first guess at the structure, which DFT may not use (12 atoms): 7 s on 4 vCPUs (AMD EPYC).", "r²SCAN+U single point, 8 runs (12 atoms, spin-polarised): from 37 s (3×3×3 k-mesh, light settings) to 2.8 min (36 k-points) on 4 vCPUs (Intel Xeon), summing to 10 min.", "r²SCAN+U single point, 7 runs (24 atoms, spin-polarised, light settings): from 21 s to 49 s (both of those: 16 k-points) on 16 vCPUs (Intel Xeon), summing to 3.6 min.", "r²SCAN+U search for the lowest filling of the orbitals, 3 runs (12 atoms, 8 k-points, spin-polarised, light settings): 37 s to 3.0 min each on 4 vCPUs (Intel Xeon), summing to 4.4 min.", "r²SCAN+U relaxation, 5 runs (spin-polarised): from 40 s (12 atoms, 36 k-points, 4 steps) to 7.0 min (12 atoms, 36 k-points, 22 steps) on 16 vCPUs, summing to 17 min.", "r²SCAN+U single point with band energies, 4 runs (12 atoms, spin-polarised): from 16 s (24 k-points, bands at 19 k-points) to 59 s (144 k-points, bands at 52 k-points) on 16 vCPUs, summing to 2.6 min.", "r²SCAN+U+SOC single point with band energies, 2 runs (12 atoms, 24 k-points): 2.0 min (bands at 19 k-points) and 9.2 min (with a search for the band edges over many further k-points) on 16 vCPUs (Intel Xeon).", "Together these used 10 vCPU-hours."]}}